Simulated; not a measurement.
{"formula": "KNa2IrCl6", "space_group": "R3", "property": "orbital make-up of the electronic states", "method": {"name": "r²SCAN+rVV10, with Löwdin's projections of the states", "program": "our DFT code", "known_error": "In our tests on 61 crystals, our DFT code and VASP agreed within 0.05 eV on a centre and 1 point on a share nine times in ten, but another choice of orbitals often changes a share by 10 to 60% of itself, and typically moves a centre by 0.1 eV, or by 0.3 for an early metal's d and 0.7 for a metal's p."}, "notes": ["Our DFT code projects the states on free atoms' orbitals, made orthogonal by Löwdin's method, and our own script averages over energy, so counts and shares are approximate.", "A shell's centre is the mean energy of the middle 80% of its filled states, over all its element's atoms, and its marks are the means around their 10% and 90% points. Its count includes its share of the bonds, so a formally empty shell has one too.", "Energies are from the valence-band top, and states are counted down to −12 eV, or −17 for K 3p and Cl 3p. A shell may have gaps between its marks, so its centre is a mean and needn't be a level. Weight in a distant band can pull a mark far out, and the centre too.", "The shares of the highest filled and the lowest empty state are means over any states that are degenerate with them. Those within 0.3 eV can differ, since a flatter band nearby can outweigh that state.", "The rest of the states lies in shells that aren't named, such as most elements' outer s, or in no orbital, as between the atoms. Most metals' empty p shells aren't projected on, so their neighbours' counts and shares take in part of that weight.", "These states are calculated without spin–orbit coupling, which would split Ir 5d.", "The remaining notes are on the crystal's structure and ground state.", "In our tests on compounds of Rh, Ir, Pd, Pt or Au with oxygen or a halogen, the gap in r²SCAN+rVV10 was typically 30 to 50% narrower than HSE06's, which may itself be too wide.", "With spin–orbit coupling a gap in r²SCAN+rVV10 is usually too narrow, so it needn't be nearer the real one than the gap without."], "values": {"filled_shells": {"K 3p": {"electrons_per_atom": 6.0, "centre_eV": -12.71, "lower_mark_eV": -12.7, "upper_mark_eV": -12.7}, "Ir 5d": {"electrons_per_atom": 7.4, "centre_eV": -2.05, "lower_mark_eV": -4.9, "upper_mark_eV": -0.1}, "Cl 3p": {"electrons_per_atom": 5.5, "centre_eV": -2.92, "lower_mark_eV": -4.8, "upper_mark_eV": -1.4}}, "shares_within_0.3_eV_of_the_valence_band_top_percent": {"Ir 5d": 66, "Cl 3p": 31, "the rest": 3}, "shares_within_0.3_eV_of_the_conduction_band_bottom_percent": {"Ir 5d": 53, "Cl 3p": 37, "the rest": 10}, "shares_of_the_highest_filled_state_percent": {"Ir 5d": 63, "Cl 3p": 36, "the rest": 1}, "shares_of_the_lowest_empty_state_percent": {"Ir 5d": 53, "Cl 3p": 34, "the rest": 14}}, "structure": {"cell": {"a": 6.826, "c": 18.482}, "sites": [["K", "3a", 0, 0, 0], ["Na", "3a", 0, 0, 0.1905], ["Na", "3a", 0, 0, 0.7075], ["Ir", "3a", 0, 0, 0.5135], ["Cl", "9b", 0.0481, 0.3771, 0.1076], ["Cl", "9b", 0.0684, 0.6858, 0.2566]], "relaxed_in": "r²SCAN+rVV10", "starting_structure": "a calculated one from the Alexandria database"}, "ground_state": {"method": "r²SCAN+rVV10", "program": "our DFT code", "energy_above_hull_meV_per_atom": 58, "magnetic_order": "none"}, "notes_on_the_results": {"notes": ["The highest energy at which K 3p holds most of the states is −12.69 eV, and the next band begins 7.10 eV above that."]}, "run_times": {"this_property": ["Our DFT code, r²SCAN+rVV10 single point with density of states (10 atoms, 5×5×5 k-mesh, 10×10×10 k-mesh for the density of states): 39 s on 16 vCPUs (Intel Xeon)."]}}